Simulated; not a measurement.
{"formula": "Ca2Ag12Al5", "space_group": "R-3m", "property": "Bader charges", "method": {"name": "r²SCAN, with Bader's analysis of the density", "program": "our DFT code", "known_error": "In our tests on over 100 crystals, our DFT code's and VASP's mean charges of an element differed by 0.01 e in the median, and by about 0.3 e at most, in perchlorates, where our DFT code's match a calculation with all the electrons."}, "notes": ["Sites are numbered by element in the order of the structure's list, and are given only where an element's atoms differ by 0.05 e or more.", "A Bader charge is not an oxidation state: in a salt it's usually smaller, and in an alloy it also counts how the atoms share the space.", "Our own script averages the atoms' charges, and gives any maximum of the density on a bond between two like atoms of a non-metal or metalloid to those atoms.", "Electrons between the atoms, as in an electride, count as an atom's unless the density has a maximum there."], "structure": {"cell": {"a": 9.374, "c": 14.005}, "sites": [["Ca", "6c", 0, 0, 0.3438], ["Ag", "18f", 0.299, 0, 0], ["Ag", "18h", 0.1593, 0.8407, 0.183], ["Al", "6c", 0, 0, 0.0949], ["Al", "9d", 0.5, 0, 0.5]], "relaxed_in": "r²SCAN", "starting_structure": "a calculated one from the Alexandria database"}, "values": {"mean_charges_e": {"Ca": 1.46, "Ag": -0.59, "Al": 0.83}, "charges_of_unlike_sites_e": {"Ag1": -0.49, "Ag2": -0.68, "Al1": 0.42, "Al2": 1.11}, "mean_basin_volumes_Å3": {"Ca": 15.1, "Ag": 21.7, "Al": 13.0}}, "ground_state": {"method": "r²SCAN", "program": "our DFT code", "energy_above_hull_meV_per_atom": 25, "magnetic_order": "none"}, "run_times": {"this_property": ["Our DFT code, r²SCAN single point with Bader charges (19 atoms, 7×7×7 k-mesh): 25 s on 16 vCPUs (AMD EPYC)."]}}